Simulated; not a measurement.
{"formula": "Hf6FeGa2", "space_group": "P-62m", "property": "surface energy and work function", "of": {"face": "(1 0 -1 0)", "termination": "Hf, with Ga at 0.44 Å beneath it as cut"}, "method": {"name": "r²SCAN on a slab", "program": "dft", "known_error": "In our r²SCAN tests on four faces of Fe and Ni, work functions were 0.25 to 1.0 eV too low, and Fe's mean surface energy matched measurement; other magnets' are untested."}, "notes": ["The slab was started in the crystal's magnetic order, and no other was tried at the face.", "The surface stress is rough: in our test on one face of a metal, it went from 0.8 to 1.9 N/m with the mesh and the thickness.", "The moments are sizes, for each element's outermost atoms, however deep those lie. Each is within a sphere whose radius is about 0.4 of its atom's shortest bond, so a change in that bond at the face changes the value by that alone.", "The cut breaks 23.3 Hf–Ga (2.90 to 2.95 Å) and 15.5 Hf–Hf (3.19 Å) bonds per nm², for the two new faces together.", "The slab is bare and stoichiometric. A learned potential (PET-OMat) chose its cut and starting positions, from which r²SCAN relaxed it. A reconstruction may have been missed, and no other thickness was tried.", "The values leave out spin–orbit coupling.", "The remaining notes are on the crystal's structure and ground state.", "r²SCAN puts the magnetic metals Cr, Fe and Co too low in energy beside many of their compounds, so one that has been made can seem unstable, most of all where that element is among its competing phases.", "r²SCAN can give a metal moments that are too large, or that the real one lacks, and can choose the wrong order."], "caution": "The crystal's structure or ground state is in some doubt; see the notes after the results.", "structure": {"cell": {"a": 7.726, "c": 3.338}, "sites": [["Hf", "3f", 0.3972, 0, 0], ["Hf", "3g", 0.749, 0, 0.5], ["Fe", "1a", 0, 0, 0], ["Ga", "2d", "1/3", "2/3", 0.5]], "relaxed_in": "r²SCAN", "starting_structure": "a calculated one from the Materials Project", "slab": {"atoms": 18, "thickness_A": 13.4, "surface_cell": {"a": 3.34, "b": 7.71, "gamma": 90.0}}}, "values": {"surface_energy_J_per_m2": 1.86, "work_function_eV": 3.91, "tensile_surface_stress_averaged_over_directions_N_per_m": -0.2, "outer_atoms_move_out_from_slab_middle_A": {"Hf": -0.25}, "moment_within_spheres_of_topmost_atoms_μB": {"Fe": 0.88}, "their_moment_within_spheres_in_the_crystal_μB": {"Fe": 1.31}}, "ground_state": {"method": "r²SCAN", "program": "dft", "energy_above_hull_meV_per_atom": 33, "magnetic_order": "antiferromagnetic"}, "notes_on_the_results": {"notes": ["The remaining notes are on the crystal's structure and ground state.", "In its magnetic order, a distortion shifts atoms by up to 0.02 Å, which is averaged out in the structure that is given."]}, "run_times": {"this_property": ["The learned potential PET-OMat, first guess at the structure, which DFT may not use (18 atoms): 9 s on 4 vCPUs (AMD EPYC).", "The learned potential PET-OMat, screening and relaxations of candidate slabs, 3 runs (at most 96 atoms): from 28 s (1 face) to 90 s (7 faces) on 16 vCPUs (AMD EPYC), summing to 3.0 min.", "r²SCAN relaxation in a fixed cell, 4 runs (spin-polarised, cell with vacuum): from 97 s (18 atoms, 55 k-points, 4 steps) to 14 min (72 atoms, 15 k-points, 6 steps) on 16 vCPUs (AMD EPYC), summing to 27 min.", "r²SCAN single point, 5 runs (spin-polarised): from 2.1 min (18 atoms, 680 k-points) to 9.5 min (36 atoms, 85 k-points, cell with vacuum) on 16 vCPUs (AMD EPYC), summing to 19 min.", "r²SCAN single point, 2 runs (72 atoms, 40 k-points, spin-polarised, cell with vacuum): 6.4 to 13 min each on 32 vCPUs (AMD EPYC).", "Together these used 23 vCPU-hours.", "These runs were for 4 cuts of its faces together."]}}